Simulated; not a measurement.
{"formula": "Ni3O4", "space_group": "Cmmm", "property": "relaxed structure and formation energy", "method": {"name": "r²SCAN+U (U = 2.4 eV on Ni)", "program": "dft", "known_error": "On oxides and halides with a U in our tests, it missed measured formation enthalpies by 0.03 eV per atom and volumes by 1% on average. Its competing phases and elements may have used any of our builds. Put on one zero, their energies agreed within 0.13 meV per atom in nine of ten, but about one magnetic run in fifty ended in another state."}, "notes": ["A learned potential took the relaxation's first steps, and DFT finished it. No distortion of lower symmetry was looked for, except any that an order of spins or orbitals brings, so the crystal may be unstable against one.", "The hull is built from a list of measured and predicted phases of these elements, in the same method. Most of those were relaxed by a learned potential and then loosely by DFT, which in a few left the potential's cell as it was.", "The energies of the metals with a U, and of O₂, F₂ and Cl₂, each have a shift that is fitted to measured formation enthalpies.", "A label such as Ni1 counts that element's sites, in the structure's order.", "The formation energy is relative to Ni's fitted energy and O₂'s fitted energy.", "Its gap is called direct or indirect in the zone of the magnetic cell, which is twice as large as the crystal's primitive cell and folds its bands.", "In our tests on oxides of divalent Mn or Ni, the gap in r²SCAN with a U was mostly too narrow, by up to 1.8 eV.", "r²SCAN+U can choose the wrong magnetic order, or give one to a crystal that really has none."], "structure": {"cell": {"a": 5.943, "b": 8.2, "c": 2.847}, "sites": [["Ni", "2a", 0, 0, 0], ["Ni", "4f", 0.25, 0.25, 0.5], ["O", "4h", 0.2067, 0, 0.5], ["O", "4i", 0, 0.2271, 0]], "relaxed_in": "r²SCAN+U (U = 2.4 eV on Ni)", "before_relaxation": {"source": "a calculated one from the Materials Project", "space_group": "Cmmm", "cell": {"a": 5.954, "b": 8.173, "c": 2.852}, "sites": [["Ni", "2a", 0, 0, 0], ["Ni", "4f", 0.25, 0.25, 0.5], ["O", "4h", 0.2063, 0, 0.5], ["O", "4i", 0, 0.2277, 0]]}}, "values": {"formation_energy_eV_per_atom": -1.06, "energy_above_hull_meV_per_atom": 10, "band_gap_eV": 1.21, "gap_is_direct": false, "least_direct_gap_eV": 1.43, "density_g_per_cm3": 5.75, "volume_Å3_per_atom": 9.91, "magnetic_order": "antiferromagnetic", "kind_of_order_is_decided_in_this_method": true, "net_moment_μB_per_formula_unit": 0.0, "dimensions_of_bonding": 3, "is_polar": false, "nearest_neighbours_Å": {"Ni–O": 1.86}, "neighbours": {"Ni1": "6 O (2 at 1.86 and 4 at 1.88 Å) [NiO₆ octahedron, angles 82 to 98°]", "Ni2": "6 O at 2.07 Å [NiO₆ octahedron, angles 80 to 100°]", "O1": "4 Ni (2 at 1.88 and 2 at 2.07 Å)", "O2": "5 Ni (1 at 1.86 and 4 at 2.07 Å)"}, "shortest_distances_of_other_pairs_Å": {"Ni–Ni": 2.85}, "lowest_mixture_of_other_formulas": [{"formula": "Ni7O8", "space_group": "Fm-3m", "share_of_atoms": 0.918, "formation_energy_eV_per_atom": -1.166, "structure_is_from": "our own calculations"}, {"formula": "O2", "share_of_atoms": 0.082}], "energy_above_that_mixture_meV_per_atom": 10}, "notes_on_the_results": {"notes": ["Through its 6 O, Ni1 shares edges with 10 Ni. Through its 6 O, Ni2 shares edges with 8 Ni, and corners with 6 Ni (Ni–O–Ni 166 to 170°).", "Another structure of this formula, one built by analogy with a form of Mn₃O₄, in space group Fd-3m, lies 40 meV per atom above the crystal.", "Occupations of the d shells' natural orbitals, out of 1 for each spin, with U = 2.4 eV on Ni: Ni1, 1.00 × 2, 0.99, 0.54, 0.53 in both spins; Ni2, majority 1.00 × 2, 0.99 × 3 and minority 1.00, 0.99 × 2, 0.16 × 2."]}, "run_times": {"relaxation_and_ground_state": ["r²SCAN+U single point, 21 runs: from 5 s (7 atoms, 120 k-points, spin-polarised) to 16 s (7 atoms, 640 k-points, spin-polarised) on 4 vCPUs (AMD EPYC), summing to 3.5 min.", "r²SCAN+U single point, 2 runs (spin-polarised): 11 s (28 atoms, 60 k-points, light settings) and 12 s (14 atoms, 300 k-points) on 16 vCPUs (AMD EPYC).", "r²SCAN+U search for the lowest filling of the orbitals, 2 runs (7 atoms, 45 k-points, spin-polarised, light settings): 17 to 27 s each on 4 vCPUs (AMD EPYC).", "r²SCAN+U relaxation (7 atoms, 250 k-points, spin-polarised, 6 steps): 15 s on 4 vCPUs (AMD EPYC).", "r²SCAN+U relaxation (14 atoms, 4×4×4 k-mesh, spin-polarised, 6 steps): 10 s on 16 vCPUs (AMD EPYC).", "r²SCAN+U single point with band energies, 2 runs (14 atoms, 300 k-points, spin-polarised): 11 s (bands at 14 k-points) and 13 s (bands at 73 k-points) on 16 vCPUs (AMD EPYC).", "Together these used 33 vCPU-minutes."]}}